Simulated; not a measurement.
{"formula": "BaMgCoF6", "space_group": "C2/c", "property": "orbital make-up of the electronic states", "method": {"name": "r²SCAN+U (U = 2.3 eV on Co), with Löwdin's projections of the states", "program": "our DFT code", "known_error": "In our tests on eleven compounds of Cr to Ni, VASP's U, which acts on other orbitals than our DFT code's, gave the d states 1 to 9 points more of the valence edge, in one made the lowest empty state another band's, and moved the d states' centre up by up to 0.4 eV and the anion's p down by up to 0.6 in the five where those were compared, while another choice of orbitals often changes a share by 10 to 60% of itself."}, "notes": ["Our DFT code projects the states on free atoms' orbitals, made orthogonal by Löwdin's method, and our own script averages over energy, so counts and shares are approximate.", "A shell's centre is the mean energy of the middle 80% of its filled states, over all its element's atoms, and its marks are the means around their 10% and 90% points. Its count includes its share of the bonds, so a formally empty shell has one too.", "What a shell has below the lowest energy that is counted, as in the 2s bands of N, O and F, is left out, so its count can be short.", "Energies are from the valence-band top, and states are counted down to −12 eV, or −17 for Ba 5p. A shell may have gaps between its marks, so its centre is a mean and needn't be a level. Weight in a distant band can pull a mark far out, and the centre too.", "The U lowers the filled states of the shell that it acts on and raises the empty ones, so these figures depend on its size.", "The shares of the highest filled and the lowest empty state are means over any states that are degenerate with them. Those within 0.3 eV can differ, since a flatter band nearby can outweigh that state.", "The rest of the states lies in shells that aren't named, such as most elements' outer s, or in no orbital, as between the atoms. Most metals' empty p shells aren't projected on, so their neighbours' counts and shares take in part of that weight.", "The empty d shell of Ba is projected on for the shares, and not for the counts.", "The d shell of Ba is wide enough to take in part of the neighbours' states, so its weight in the filled states can be too high.", "These states are calculated without spin–orbit coupling, which would split Ba 5p.", "The remaining notes are on the crystal's structure and ground state.", "The crystal's structure is within 0.1 Å of space group P-31c.", "In our tests on five chlorides and bromides, the gap in r²SCAN with a U was up to 1.5 eV too narrow. We have tested no fluoride, whose gap may be several eV too narrow.", "r²SCAN+U can choose the wrong magnetic order, or give one to a crystal that really has none.", "With a U, an order of the d orbitals can distort a crystal far more than it really does."], "caution": "The crystal's structure or ground state is in some doubt; see the notes after the results.", "structure": {"cell": {"a": 5.33, "b": 9.277, "c": 11.127, "beta": 90.07}, "sites": [["Ba", "4a", 0, 0, 0], ["Mg", "4e", 0, 0.3344, 0.25], ["Co", "4e", 0, 0.667, 0.25], ["F", "8f", 0.1167, 0.4964, 0.3524], ["F", "8f", 0.1815, 0.1906, 0.3508], ["F", "8f", 0.1936, 0.1864, 0.8503]], "relaxed_in": "r²SCAN+U (U = 2.3 eV on Co)", "starting_structure": "a calculated one from the Alexandria database"}, "values": {"filled_shells": {"Ba 5p": {"electrons_per_atom": 6.0, "centre_eV": -10.74, "lower_mark_eV": -10.8, "upper_mark_eV": -9.5}, "Co 3d": {"electrons_per_atom": 7.1, "centre_eV": -2.12, "lower_mark_eV": -5.3, "upper_mark_eV": -0.1}, "F 2p": {"electrons_per_atom": 5.8, "centre_eV": -3.76, "lower_mark_eV": -5.1, "upper_mark_eV": -2.6}}, "shares_within_0.3_eV_of_the_valence_band_top_percent": {"Co 3d": 88, "F 2p": 12}, "shares_within_0.3_eV_of_the_conduction_band_bottom_percent": {"Co 3d": 96, "F 2p": 3, "the rest": 1}, "shares_of_the_highest_filled_state_percent": {"Co 3d": 86, "F 2p": 14}, "shares_of_the_lowest_empty_state_percent": {"Co 3d": 96, "F 2p": 3, "Ba 5d": 1, "the rest": 1}, "other_spins_edge_below_the_valence_band_top_eV": 0.87, "other_spins_edge_above_the_conduction_band_bottom_eV": 0.73, "top_and_bottom_have_opposite_spins": false}, "ground_state": {"method": "r²SCAN+U", "program": "our DFT code", "energy_above_hull_meV_per_atom": 30, "magnetic_order": "ferromagnetic", "kind_of_order_is_decided_in_this_method": false}, "notes_on_the_results": {"notes": ["The highest energy at which Ba 5p holds most of the states is −10.63 eV, and the next band begins 5.05 eV above that.", "The remaining notes are on the crystal's structure and ground state.", "The crystal's relaxation began in space group P-31c with 18 atoms in the primitive cell, and didn't keep that symmetry.", "The magnetic order is undecided, since the lowest states are too close to rank with confidence.", "The electrons with a U may settle in several states, and this is the lowest that a search found in this cell."]}, "run_times": {"this_property": ["Our DFT code, r²SCAN+U single point with density of states, 2 runs (18 atoms, 108 k-points, 720-point k-mesh for the density of states, spin-polarised): 74 to 78 s each on 16 vCPUs (AMD EPYC).", "Of these, the runs added for the analysis of the shells (methods run: r²SCAN+U) used 20 vCPU-minutes.", "Of these, the runs added for the analysis of the band edges (methods run: r²SCAN+U) used 21 vCPU-minutes.", "A calculation may also rest on runs that weren't added for it."]}}